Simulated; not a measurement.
{"material": "Pm-3m MgAu(111) on P6/mmm FeSn(0001)", "family": "joints between two conductors", "design": {"substrate": "FeSn", "film": "MgAu", "fit": 1}, "method": "One abrupt interface between two stoichiometric slabs in vacuum, at 0 K, with the film strained to the substrate. Indices are on the axes of each space group's standard setting. Each crystal was relaxed beforehand in r²SCAN+rVV10 in VASP. The learned potential PET-MAD ranked its faces and endings, and with D3 chose the arrangement, and but for magnetic metals and some other magnets set the film's thinning and inner displacements and each slab's far face, which DFT holds as they are. r²SCAN+rVV10 in our DFT code (PAW, 480 eV, dipole correction) relaxed up to 6 Å on each side of the interface, and the same atoms of each slab alone, for up to three pairs of endings. The values are those of the pair with the highest work of separation less the cost of its two cuts, which is the potential's less what the bare slabs gain in DFT.", "check_against_measurements": {"summary": "The works were compared with published values for 30 pairs. The 6 pairs of solid elements, whose values rest on estimated surface energies, were 0.27 J/m² off (root mean square), but the 24 of a metal on a carbide, nitride or boride, mostly measured as liquid drops and then raised by 28% (the median by which the solid metals' calculated surface energies exceed their liquids' measured surface tensions), were 1.3 J/m² too high on average, and their differences hardly beat predicting none (1.15 against 1.26 J/m²). The work functions of 41 faces, nearly all of elements, were 0.31 eV off, and 0.11 eV too low on average. Works between other compounds, and the distance, are unchecked. About a fifth of the library was added after this comparison: most of its magnets, ordered alloys and semimetals, every crystal of over 24 atoms, and those with Pr, Nd or a noble gas.", "properties": {"work of separation": {"bar": "missed, with an error in a change of 1.18 J/m², against a bar of 0.45 and 1.44 for predicting no change", "least_change_taken_as_resolved": "1.45 J/m²"}, "contact potential": {"bar": "missed, with an error in a change of 0.41 eV, against a bar of 0.30 and 0.82 for predicting no change", "least_change_taken_as_resolved": "0.45 eV"}}}, "warnings": ["r²SCAN often makes a magnetic metal's moments too large, as it may FeSn's.", "Nothing tests how far the two crystals would react in time, or whether this interface could be grown. Other faces, endings or oxygen contents can give very different values."], "substrate": {"formula": "FeSn", "space_group": "P6/mmm", "lattice_lengths_A": [5.29, 5.29, 4.48], "face": "(0001)", "cells_in_the_ending": 1, "outer_planes_before_relaxing": "Fe₃Sn, Sn₂ at 2.2 Å", "on_the_relaxed_bare_face": "each element's outermost atom lies at a depth of 0.0 Å for Sn and 0.4 Å for Fe", "bare_work_function_eV": 4.82}, "film": {"formula": "MgAu", "space_group": "Pm-3m", "lattice_lengths_A": [3.253, 3.253, 3.253], "face": "(111)", "cells_in_the_ending": 1, "outer_planes_before_relaxing": "Au, Mg at 0.9 Å, Au at 1.9 Å, Mg at 2.8 Å", "on_the_relaxed_bare_face": "each element's outermost atom lies at a depth of 0.0 Å for Au and 0.5 Å for Mg", "note": "The lattice lengths are the unstrained crystal's, and the bare levels the strained film's.", "bare_work_function_eV": 4.39}, "fit": "4 cells of MgAu(111) on 3 of FeSn(0001), with [1-10] along [1-100], in 72.7 Å² and 110 atoms; the film is strained by −0.4% and −0.4% in the plane and +0.5% along its normal", "values": {"work_of_separation_J_per_m2": 2.26, "shortest_distance_across_A": 2.62, "contact_potential_eV": -0.42}, "standard_errors": {}, "definitions": {"work_of_separation_J_per_m2": "The energy to part the interface into two relaxed slabs, with the film still strained.", "shortest_distance_across_A": "The shortest distance between an atom of the substrate and one of the film.", "contact_potential_eV": "The film's work function less the substrate's, on the bare faces that join."}, "search": ["the learned potential PET-MAD, with D3's dispersion, relaxed 48 placings of 6 pairs of endings, and has a work of separation of 2.73 J/m² for this one", "FeSn ends, before relaxing and in one cell of its face, in Fe₃Sn, Sn₂ at 2.2 Å", "MgAu ends, before relaxing and in one cell of its face, in Au, Mg at 0.9 Å, Au at 1.9 Å, Mg at 2.8 Å", "the potential has no spin, and was given Cr in place of Fe", "in the search, magnetic FeSn kept its bulk's structure throughout"], "other_endings": ["in the same DFT with MgAu ending in Mg, Au at 0.9 Å, Mg at 1.9 Å, Au at 2.8 Å, which ranks 0.34 J/m² behind: contact potential −1.30 eV and work of separation 1.92 J/m², with a bare work function of 3.52 eV for MgAu and Mg–Fe nearest across (its joined cell's furthest atom, of Au, moved 0.54 Å)", "in the same DFT with FeSn ending in Sn, Fe₃Sn at 2.2 Å (the cut goes through a plane of Sn₂, and leaves it partly filled, with Sn) and MgAu ending in Mg, Au at 0.9 Å, Mg at 1.9 Å, Au at 2.8 Å, which ranks 0.72 J/m² behind: contact potential −1.19 eV and work of separation 1.76 J/m², with a bare work function of 4.70 eV for FeSn, a bare work function of 3.52 eV for MgAu and Mg–Fe nearest across (its joined cell's furthest atom, of Mg, moved 1.71 Å; less sure, for a rearranged joined cell and the start of a reaction or of mixing)"], "bonding": "shortest distance across 2.62 Å (Au–Fe, the film's atom first); contacts within 1.17 times their covalent radii and 0.7 Å of both atoms' shortest: Au–Fe 12.4 per nm² at 2.62–2.66 Å, Au–Sn 4.1 per nm² at 2.81–2.82 Å, Mg–Fe 8.3 per nm² at 3.01–3.18 Å, Mg–Sn 4.1 per nm² at 3.15–3.18 Å", "magnetism": ["bulk FeSn is ferromagnetic, with 2.5 µB on Fe and 2.4 µB for each formula unit, which came lowest from 10 collinear starts in VASP's r²SCAN before it was relaxed, by 7 meV for each magnetic atom; longer and non-collinear orders weren't tried, and the real crystal's may differ", "in our DFT code's spheres, which differ from VASP's, its magnetic atoms nearest the interface have 2.8 µB on Fe, against 2.8 to 2.9 µB on Fe at the bare face; inside the slab they have 2.6 µB on Fe", "with spins started as in the bulk, the joined cell has 66.1 µB, and its parts 65.5"], "moments_of_the_structures_atoms_bohr_magnetons": [-0.04, -0.04, 2.61, 2.61, 2.62, -0.09, -0.06, -0.06, 2.58, 2.57, 2.58, -0.1, -0.05, -0.06, 2.8, 2.77, 2.8, -0.08, -0.04, -0.04, 2.61, 2.61, 2.61, -0.09, -0.05, -0.05, 2.57, 2.58, 2.58, -0.1, -0.06, -0.06, 2.79, 2.81, 2.78, -0.08, -0.04, -0.04, 2.61, 2.61, 2.62, -0.09, -0.05, -0.06, 2.56, 2.57, 2.57, -0.1, -0.06, -0.06, 2.77, 2.79, 2.77, -0.08, 0.0, -0.0, 0.0, 0.0, 0.0, 0.0, 0.0, 0.0, 0.0, -0.0, -0.0, 0.0, -0.01, 0.03, 0.0, 0.0, 0.0, 0.0, -0.0, 0.0, 0.0, -0.0, 0.0, -0.0, -0.0, 0.01, -0.01, 0.02, 0.0, 0.0, 0.0, -0.0, -0.0, 0.0, 0.0, -0.0, 0.0, -0.0, -0.0, 0.0, -0.03, 0.02, 0.0, 0.0, 0.0, -0.0, 0.0, 0.0, -0.0, 0.0, 0.0, -0.0, -0.0, 0.0, -0.01, 0.02], "structure": {"cell_A": [[0.0, 9.163, 0.0], [-7.935, -4.581, 0.0], [0.0, 0.0, 38.4]], "symbols": "Sn Sn Fe Fe Fe Sn Sn Sn Fe Fe Fe Sn Sn Sn Fe Fe Fe Sn Sn Sn Fe Fe Fe Sn Sn Sn Fe Fe Fe Sn Sn Sn Fe Fe Fe Sn Sn Sn Fe Fe Fe Sn Sn Sn Fe Fe Fe Sn Sn Sn Fe Fe Fe Sn Mg Au Mg Au Mg Au Mg Au Mg Au Mg Au Mg Au Mg Au Mg Au Mg Au Mg Au Mg Au Mg Au Mg Au Mg Au Mg Au Mg Au Mg Au Mg Au Mg Au Mg Au Mg Au Mg Au Mg Au Mg Au Mg Au Mg Au Mg Au", "substrate_atoms": 54, "positions_from_the_learned_potential_A": [[-5.29, 3.05, 6.51], [-2.64, 1.53, 6.51], [-6.61, 2.29, 8.75], [-2.64, 0.0, 8.75], [-3.97, 2.29, 8.75], [-5.29, 0.0, 8.75], [-5.29, 3.05, 10.99], [-2.64, 1.53, 10.99], [-6.61, 2.29, 13.23], [-2.64, 0.0, 13.23], [-3.97, 2.29, 13.23], [-5.29, 0.0, 13.23], [-5.29, 3.05, 15.47], [-2.64, 1.53, 15.47], [-6.61, 2.29, 17.71], [-2.64, 0.0, 17.71], [-3.97, 2.29, 17.71], [-5.29, 0.0, 17.71], [-0.0, 3.05, 6.51], [-5.29, -3.05, 6.51], [-1.32, 2.29, 8.75], [-5.29, 4.58, 8.75], [-6.61, -2.29, 8.75], [0.0, 0.0, 8.75], [-0.0, 3.05, 10.99], [-5.29, -3.05, 10.99], [-1.32, 2.29, 13.23], [-5.29, 4.58, 13.23], [-6.61, -2.29, 13.23], [0.0, 0.0, 13.23], [-0.0, 3.05, 15.47], [-5.29, -3.05, 15.47], [-1.32, 2.29, 17.71], [-5.29, 4.58, 17.71], [-6.61, -2.29, 17.71], [0.0, 0.0, 17.71], [-2.64, 7.64, 6.51], [-0.0, 6.11, 6.51], [-3.97, 6.87, 8.75], [-0.0, 4.58, 8.75], [-1.32, 6.87, 8.75], [-2.64, 4.58, 8.75], [-2.64, 7.64, 10.99], [-0.0, 6.11, 10.99], [-3.97, 6.87, 13.23], [-0.0, 4.58, 13.23], [-1.32, 6.87, 13.23], [-2.64, 4.58, 13.23], [-2.64, 7.64, 15.47], [-0.0, 6.11, 15.47], [-3.97, 6.87, 17.71], [-0.0, 4.58, 17.71], [-1.32, 6.87, 17.71], [-2.64, 4.58, 17.71], [-6.63, -3.82, 31.89], [-5.3, 3.05, 31.02], [-0.02, 7.63, 30.12], [-6.63, -3.82, 29.09], [-5.3, 3.05, 28.2], [-0.01, 7.63, 27.26], [-6.62, -3.82, 26.31], [-5.3, 3.05, 25.36], [-0.03, 7.64, 24.42], [-6.61, 5.34, 23.49], [-5.29, 3.05, 22.59], [-0.01, 7.64, 21.61], [-6.68, 5.29, 20.55], [-5.3, 3.05, 19.91], [-6.63, 0.76, 31.89], [-5.3, -1.53, 31.02], [-0.02, 3.05, 30.12], [-6.63, 0.76, 29.09], [-5.3, -1.53, 28.2], [-0.01, 3.05, 27.26], [-6.62, 0.76, 26.31], [-5.3, -1.53, 25.36], [-0.01, 3.05, 24.4], [-6.63, 0.78, 23.49], [-5.32, -1.52, 22.61], [-0.01, 3.05, 21.55], [-6.54, 0.74, 20.55], [-5.33, -1.7, 19.97], [-2.66, -1.53, 31.89], [-1.34, 5.34, 31.02], [-3.98, 5.34, 30.12], [-2.66, -1.53, 29.09], [-1.33, 5.34, 28.2], [-3.98, 5.34, 27.26], [-2.66, -1.53, 26.31], [-1.33, 5.34, 25.36], [-3.97, 5.35, 24.42], [-2.65, -1.53, 23.36], [-1.33, 5.32, 22.61], [-3.96, 5.35, 21.61], [-2.65, -1.53, 20.33], [-1.16, 5.39, 19.97], [-2.66, 3.05, 31.89], [-1.34, 0.76, 31.02], [-3.98, 0.76, 30.12], [-2.66, 3.05, 29.09], [-1.33, 0.76, 28.2], [-3.98, 0.76, 27.26], [-2.66, 3.05, 26.31], [-1.33, 0.76, 25.36], [-3.97, 0.75, 24.42], [-2.66, 3.04, 23.5], [-1.31, 0.77, 22.61], [-3.97, 0.75, 21.61], [-2.68, 3.14, 20.56], [-1.46, 0.89, 19.97]], "relaxed_positions_A": [[-5.29, 3.05, 6.51], [-2.64, 1.53, 6.51], [-6.61, 2.29, 8.75], [-2.64, 0.0, 8.75], [-3.97, 2.29, 8.75], [-5.29, 0.0, 8.75], [-5.29, 3.05, 10.99], [-2.64, 1.53, 10.99], [-6.61, 2.29, 13.23], [-2.64, 0.0, 13.23], [-3.97, 2.29, 13.23], [-5.29, 0.0, 13.23], [-5.29, 3.05, 15.5], [-2.65, 1.53, 15.48], [-6.64, 2.25, 17.78], [-2.65, -0.04, 17.72], [-3.93, 2.29, 17.77], [-5.28, 0.01, 17.73], [0.0, 3.05, 6.51], [-5.29, -3.05, 6.51], [-1.32, 2.29, 8.75], [-5.29, 4.58, 8.75], [-6.61, -2.29, 8.75], [0.0, 0.0, 8.75], [0.0, 3.05, 10.99], [-5.29, -3.05, 10.99], [-1.32, 2.29, 13.23], [-5.29, 4.58, 13.23], [-6.61, -2.29, 13.23], [0.0, 0.0, 13.23], [-0.0, 3.05, 15.49], [-5.29, -3.06, 15.48], [-1.33, 2.31, 17.73], [-5.31, 4.62, 17.78], [-6.63, -2.31, 17.71], [0.0, -0.02, 17.71], [-2.64, 7.64, 6.51], [0.0, 6.11, 6.51], [-3.97, 6.87, 8.75], [0.0, 4.58, 8.75], [-1.32, 6.87, 8.75], [-2.64, 4.58, 8.75], [-2.64, 7.64, 10.99], [0.0, 6.11, 10.99], [-3.97, 6.87, 13.23], [0.0, 4.58, 13.23], [-1.32, 6.87, 13.23], [-2.64, 4.58, 13.23], [-2.65, 7.63, 15.47], [0.01, 6.11, 15.48], [-3.95, 6.89, 17.73], [0.02, 4.58, 17.73], [-1.35, 6.88, 17.72], [-2.67, 4.58, 17.71], [-6.62, -3.8, 31.88], [-5.29, 3.07, 31.01], [-0.0, 7.65, 30.11], [-6.61, -3.8, 29.08], [-5.29, 3.07, 28.19], [0.0, 7.65, 27.25], [-6.61, -3.8, 26.29], [-5.29, 3.07, 25.35], [-0.01, 7.65, 24.41], [-6.59, 5.38, 23.46], [-5.29, 3.07, 22.59], [-0.02, 7.59, 21.6], [-6.72, 5.26, 20.54], [-5.3, 3.04, 19.91], [-6.62, 0.78, 31.88], [-5.29, -1.51, 31.01], [-0.0, 3.07, 30.11], [-6.61, 0.78, 29.08], [-5.29, -1.51, 28.19], [0.0, 3.07, 27.25], [-6.61, 0.78, 26.29], [-5.29, -1.51, 25.35], [0.0, 3.08, 24.38], [-6.6, 0.8, 23.46], [-5.3, -1.48, 22.58], [-0.0, 3.05, 21.51], [-6.52, 0.71, 20.54], [-5.34, -1.74, 19.92], [-2.65, -1.51, 31.88], [-1.32, 5.36, 31.01], [-3.97, 5.36, 30.11], [-2.64, -1.51, 29.08], [-1.32, 5.36, 28.19], [-3.96, 5.36, 27.25], [-2.64, -1.51, 26.29], [-1.32, 5.36, 25.35], [-3.96, 5.37, 24.41], [-2.63, -1.5, 23.38], [-1.34, 5.34, 22.59], [-4.01, 5.38, 21.59], [-2.66, -1.53, 20.35], [-1.16, 5.41, 19.93], [-2.65, 3.07, 31.88], [-1.32, 0.78, 31.01], [-3.97, 0.78, 30.11], [-2.64, 3.07, 29.08], [-1.32, 0.78, 28.19], [-3.96, 0.78, 27.25], [-2.64, 3.07, 26.29], [-1.32, 0.78, 25.35], [-3.96, 0.77, 24.41], [-2.64, 3.08, 23.47], [-1.29, 0.78, 22.59], [-3.94, 0.78, 21.6], [-2.67, 3.16, 20.55], [-1.5, 0.88, 19.92]], "largest_force_eV_per_A": 0.031}, "notes_on_the_results": {"warnings": ["Real FeSn is an antiferromagnet, whose ferromagnetic layers alternate in direction."]}, "run_times": ["structure search with the learned potential PET-MAD and D3 (110 atoms): 157 s on 16 vCPUs (AMD EPYC).", "r²SCAN+rVV10 relaxation of a slab in our DFT code, 7 runs (54 to 110 atoms): 64 to 1,903 s each on 16 vCPUs (AMD EPYC, Intel Xeon).", "r²SCAN+rVV10 single point of a slab in our DFT code, 3 runs (110 atoms): 261 to 289 s each on 60 vCPUs (AMD EPYC, Intel Xeon).", "r²SCAN+rVV10 single point of a slab in our DFT code, 4 runs (54 to 56 atoms): 119 to 515 s each on 16 vCPUs (AMD EPYC, Intel Xeon)."]}